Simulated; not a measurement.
{"material": "amorphous SiO₂/largely crystalline HfO₂ with an oxide layer of 50% V and 50% Y, at 3.6×10¹⁴ cations/cm²", "family": "thinner and thicker dipole layers between amorphous silica and largely crystalline hafnia", "design": {"dopant": "V", "codopant": "Y", "share": 50, "cations": 4}, "added_cations_1e14_per_cm2": {"V": 1.81, "Y": 1.81}, "method": "Learned potentials made this structure. NEP89 quenched the two films, and PET-MAD relaxed them, and then, with every mass set to 25 u, melted the middle of the stack at 5000 K, held it at 3200 K for 4.5 ps, cooled it to 1400 K in 9 ps and then to 100 K, and relaxed it. r²SCAN at 500 eV (PAW, Γ point, dipole correction) then relaxed it for up to 12 steps, towards 0.12 eV/Å. Atoms tagged 0 stayed where the potentials put them, and those tagged 2 moved as one body. The undoped stacks' and crystalline oxides' values were calculated beforehand in the DFT code, with the same PAW files. A threshold shift is the vacuum step of a blank, which is the same stack with a layer of HfO₂, less this stack's. The blank's layer has as many cations as this one. What HSE06 adds to the blank is taken from a blank with eight. No cell was tested for whether bonds still join the silica to the hafnia.", "check_against_measurements": "At this dose the method failed its check. With La, Al and Y, mean shifts from the blank were 0.165 V off, where predicting no shift gives 0.166, though the three came out in the measured order. From the stack with no layer, which wasn't the check's zero, they were 0.05 V off. The measured values were interpolated or scaled from other doses, and the other elements and quantities are unchecked at this one. No measured shift was compared for V. Measured with Y alone, in other stacks: −0.14 V for 0.1 nm of its oxide, and −0.22 V for 0.7 nm (Zheng et al., IEEE Transactions on Electron Devices, 2022).", "limits": "There is no silicon channel, gate metal or fixed charge, and the layer was put at the interface by hand. The potentials have no explicit long-range electrostatics. PET-MAD's energies favour large dipoles more than r²SCAN's do, so it probably exaggerates differences between layers. The slab's free faces can set its gap. The melt's height is fixed by an assumed volume for each oxide, which the added thickness mostly repeats.", "note": "This is one small glass. Its step scatters from glass to glass by 0.6 to 1.2 V, depending on the layer, so only the mean of many is a prediction. A state's shares are as the DFT code divides it among the atoms, and another division would give other shares.", "zero_of_the_shifts": "The blank only adds HfO₂ to HfO₂, which should shift nothing, yet its vacuum step lies 0.21 ± 0.05 V from that of the stack with no layer, for an unknown cause. So the zero of these shifts is unsure by about that much, and those from the blank were mostly more negative than the measured ones. This layer's mean shift is negative from the blank and positive from the stack with no layer, so the calculation doesn't show which way it moves a threshold.", "threshold_shift_of_all_cells_V": {"mean": -0.202, "standard_error": 0.075, "cells": 128, "mean_from_the_stack_with_no_layer": 0.011}, "r2SCAN": {"vacuum_step_hafnia_less_silica_eV": -1.949, "slab_gap_eV": 2.1, "highest_filled_state_shares": {"O": 0.96, "Si": 0.03, "Hf": 0.0, "Y": 0.01, "V": 0.0}, "lowest_empty_state_shares": {"O": 0.28, "Si": 0.0, "Hf": 0.03, "Y": 0.0, "V": 0.69}, "threshold_shift_V": 0.064, "largest_force_left_eV_per_angstrom": 0.102, "dopants": {"V": {"effective_coordination_number": 3.57, "oxygen_bond_angstrom": 1.722, "share_of_its_oxygens_on_Si": 0.12, "share_of_its_oxygens_on_Hf": 0.75}, "Y": {"effective_coordination_number": 4.61, "oxygen_bond_angstrom": 2.219, "share_of_its_oxygens_on_Si": 0.45, "share_of_its_oxygens_on_Hf": 0.64}}, "Si_O_Si_bridges": 43, "oxygens_on_one_Si": 10, "O_O_bonds": 0}, "structure_from_the_learned_potentials": {"cell_angstrom": [10.5, 10.5, 29.0], "elements": "O O Si O Si Si Si O O O O Si O O O O O O O Si O Si O Si O Si Si O O Si O Si O O O O O Si O O Si O Si Si O O Si O O O O Si Si O O O Si O Si O O O O O O O O Si O Si Si O Hf O O Hf O Hf O O Hf O Hf O O O O O Hf Hf O O Hf O O O O Hf O O Hf O O O O O O O Hf Hf O O O O Hf O Hf O Hf Hf O O Hf Hf Hf O O Hf O O Hf O Hf O O O O Hf O Hf O O O O O O Y O O O V V O Y O O", "tags": "011100011011011010010101011011011011110001000101111110110001100010011101221111111222212112211211212112111122122121222221122211212222211122112121111111111111", "positions_angstrom": [[1.367, 3.552, 9.42], [0.084, 3.75, 11.747], [6.835, 4.932, 9.929], [4.758, 4.795, 12.649], [2.68, 0.043, 7.625], [1.785, 3.06, 7.924], [7.221, 2.867, 6.309], [4.559, 9.756, 13.246], [9.049, 9.788, 11.34], [1.906, 1.447, 7.857], [6.481, 9.338, 11.688], [5.12, 8.686, 12.217], [5.672, 4.278, 9.012], [9.232, 1.529, 16.328], [5.512, 7.323, 13.009], [3.459, 10.0, 8.971], [2.98, 6.37, 13.782], [0.466, 3.497, 6.999], [2.461, 7.602, 8.951], [1.671, 1.238, 12.794], [6.526, 1.433, 5.908], [10.214, 8.26, 14.168], [8.234, 2.994, 7.661], [7.574, 10.191, 10.883], [9.153, 5.465, 6.931], [5.926, 5.85, 12.358], [6.369, 1.599, 14.59], [6.089, 9.77, 7.142], [7.491, 1.274, 11.062], [3.85, 10.305, 14.557], [8.081, 5.749, 9.25], [0.099, 9.4, 11.344], [2.239, 2.237, 11.643], [5.876, 3.805, 6.522], [2.647, 0.735, 13.996], [0.11, 8.274, 12.568], [6.11, 6.105, 10.782], [1.554, 3.607, 11.05], [10.291, 7.312, 8.244], [7.688, 7.738, 7.719], [4.943, 3.433, 7.832], [9.936, 6.686, 17.782], [8.811, 6.591, 8.052], [9.366, 3.856, 6.779], [3.839, 0.305, 6.477], [3.955, 8.424, 11.106], [5.399, 0.698, 6.874], [2.422, 4.839, 11.622], [8.593, 2.785, 13.055], [7.209, 5.418, 13.176], [0.903, 7.626, 15.081], [10.111, 3.299, 13.24], [7.351, 2.549, 12.036], [5.242, 8.067, 8.932], [7.24, 3.773, 10.988], [0.512, 1.983, 13.669], [3.756, 8.474, 9.503], [8.5, 3.417, 5.389], [6.584, 8.789, 8.309], [2.854, 3.734, 14.104], [10.4, 4.289, 14.484], [1.533, 9.385, 7.328], [3.312, 3.668, 7.622], [7.314, 9.8, 9.358], [5.008, 0.827, 15.289], [0.505, 9.265, 9.721], [5.182, 1.82, 8.064], [8.773, 0.136, 15.606], [6.138, 2.096, 13.064], [3.204, 4.931, 13.079], [1.046, 8.33, 8.507], [1.09, 0.015, 11.932], [8.39, 9.737, 22.076], [4.892, 0.673, 23.604], [8.309, 5.082, 16.073], [10.221, 5.874, 15.86], [4.663, 1.689, 19.221], [1.759, 0.119, 18.266], [6.696, 6.705, 17.832], [1.691, 5.474, 16.161], [10.316, 5.163, 19.106], [10.137, 5.605, 21.795], [1.385, 4.486, 22.08], [3.14, 0.349, 21.792], [3.138, 5.597, 21.786], [7.489, 0.407, 14.664], [10.14, 0.354, 21.784], [6.789, 2.826, 15.504], [8.169, 3.298, 16.872], [6.639, 7.073, 23.177], [1.387, 0.671, 23.605], [10.222, 4.067, 17.435], [4.766, 5.491, 17.862], [1.385, 3.113, 23.554], [3.3, 6.893, 17.724], [8.246, 8.139, 19.215], [4.884, 3.115, 23.558], [6.946, 6.797, 19.883], [3.137, 3.071, 21.598], [4.908, 6.886, 19.682], [6.366, 2.76, 19.418], [8.386, 5.925, 23.611], [9.058, 7.201, 14.639], [1.432, 9.406, 20.039], [1.453, 4.33, 19.953], [3.591, 9.742, 18.722], [10.138, 8.328, 21.598], [6.638, 8.326, 21.594], [10.37, 8.321, 19.058], [10.139, 7.075, 23.183], [4.889, 5.924, 23.6], [10.17, 0.09, 18.546], [10.14, 3.078, 21.597], [8.509, 2.478, 18.935], [3.14, 7.07, 23.173], [3.139, 8.322, 21.589], [10.14, 1.821, 23.178], [6.64, 0.354, 21.787], [6.64, 1.819, 23.182], [2.903, 7.887, 19.391], [1.746, 1.645, 19.476], [8.39, 0.672, 23.604], [1.389, 9.736, 22.076], [3.139, 1.82, 23.182], [2.878, 7.066, 15.624], [4.919, 4.197, 19.962], [8.388, 8.367, 23.55], [3.004, 3.089, 19.49], [4.888, 8.365, 23.548], [8.391, 3.113, 23.552], [4.888, 4.482, 22.079], [6.64, 5.601, 21.788], [8.389, 4.488, 22.082], [8.072, 0.048, 19.915], [8.378, 9.803, 17.031], [8.37, 5.228, 19.944], [1.391, 8.365, 23.549], [4.89, 9.736, 22.076], [3.412, 3.954, 17.696], [4.764, 0.496, 17.573], [1.391, 5.924, 23.606], [2.899, 1.207, 16.977], [6.634, 3.075, 21.601], [9.832, 9.766, 14.744], [6.721, 1.292, 17.843], [3.52, 9.131, 15.598], [6.867, 6.273, 15.043], [4.792, 5.959, 15.923], [1.09, 6.843, 19.701], [1.301, 8.686, 17.71], [7.106, 8.444, 17.388], [8.563, 0.734, 18.53], [6.711, 8.368, 15.803], [1.936, 3.349, 15.9], [5.905, 9.322, 18.089], [6.504, 4.045, 17.943]]}, "structure_after_r2SCAN": {"cell_angstrom": [10.5, 10.5, 29.0], "elements": "O O Si O Si Si Si O O O O Si O O O O O O O Si O Si O Si O Si Si O O Si O Si O O O O O Si O O Si O Si Si O O Si O O O O Si Si O O O Si O Si O O O O O O O O Si O Si Si O Hf O O Hf O Hf O O Hf O Hf O O O O O Hf Hf O O Hf O O O O Hf O O Hf O O O O O O O Hf Hf O O O O Hf O Hf O Hf Hf O O Hf Hf Hf O O Hf O O Hf O Hf O O O O Hf O Hf O O O O O O Y O O O V V O Y O O", "tags": "011100011011011010010101011011011011110001000101111110110001100010011101221111111222212112211211212112111122122121222221122211212222211122112121111111111111", "positions_angstrom": [[1.367, 3.552, 9.42], [-0.128, 3.744, 11.656], [6.812, 4.986, 9.914], [4.438, 4.986, 12.373], [2.68, 0.043, 7.625], [1.785, 3.06, 7.924], [7.221, 2.867, 6.309], [4.576, 9.9, 13.194], [9.064, 10.217, 11.222], [1.906, 1.447, 7.857], [6.564, 9.328, 11.72], [5.131, 8.783, 12.202], [5.672, 4.278, 9.012], [8.981, 1.806, 16.164], [5.441, 7.39, 12.98], [3.459, 10.0, 8.971], [2.776, 6.655, 13.615], [0.466, 3.497, 6.999], [2.461, 7.602, 8.951], [1.58, 1.393, 12.734], [6.526, 1.433, 5.908], [9.955, 8.496, 14.047], [8.234, 2.994, 7.661], [7.513, 10.304, 10.851], [9.153, 5.465, 6.931], [5.745, 5.892, 12.296], [6.143, 1.818, 14.493], [6.089, 9.77, 7.142], [7.151, 1.347, 10.996], [3.758, 10.453, 14.443], [8.081, 5.749, 9.25], [0.034, 9.586, 11.268], [2.163, 2.441, 11.654], [5.876, 3.805, 6.522], [2.592, 0.899, 13.881], [-0.124, 8.464, 12.464], [6.109, 6.178, 10.754], [1.379, 3.729, 11.024], [10.291, 7.312, 8.244], [7.688, 7.738, 7.719], [4.943, 3.433, 7.832], [9.693, 7.0, 17.573], [8.811, 6.591, 8.052], [9.366, 3.856, 6.779], [3.839, 0.305, 6.477], [3.968, 8.495, 11.101], [5.399, 0.698, 6.874], [2.054, 5.088, 11.556], [8.432, 2.727, 13.002], [6.886, 5.33, 13.235], [0.646, 7.866, 14.951], [9.914, 3.345, 13.169], [7.168, 2.616, 11.984], [5.242, 8.067, 8.932], [7.235, 3.86, 10.979], [0.404, 2.1, 13.63], [3.756, 8.474, 9.503], [8.5, 3.417, 5.389], [6.584, 8.789, 8.309], [2.628, 4.017, 13.991], [10.128, 4.402, 14.375], [1.533, 9.385, 7.328], [3.312, 3.668, 7.622], [7.314, 9.8, 9.358], [4.827, 1.02, 15.22], [0.505, 9.265, 9.721], [5.182, 1.82, 8.064], [8.544, 0.397, 15.462], [5.89, 2.307, 12.974], [2.94, 5.196, 12.941], [1.046, 8.33, 8.507], [1.093, 0.139, 11.859], [8.099, 10.163, 21.879], [4.601, 1.099, 23.406], [8.066, 5.356, 15.954], [9.967, 6.105, 15.686], [4.396, 2.067, 19.089], [1.482, 0.462, 18.084], [6.385, 7.008, 17.647], [1.426, 5.711, 15.976], [10.03, 5.504, 18.927], [9.846, 6.031, 21.598], [1.094, 4.912, 21.883], [2.849, 0.775, 21.595], [2.847, 6.023, 21.588], [7.26, 0.63, 14.521], [9.849, 0.78, 21.587], [6.533, 3.057, 15.394], [7.923, 3.576, 16.712], [6.349, 7.499, 22.98], [1.097, 1.097, 23.408], [9.976, 4.364, 17.299], [4.463, 5.796, 17.727], [1.094, 3.54, 23.358], [2.974, 7.154, 17.588], [7.964, 8.437, 18.991], [4.594, 3.541, 23.361], [6.636, 7.159, 19.689], [2.846, 3.497, 21.401], [4.605, 7.286, 19.527], [6.106, 3.128, 19.255], [8.096, 6.351, 23.414], [8.796, 7.427, 14.464], [1.135, 9.778, 19.844], [1.191, 4.718, 19.762], [3.324, 10.099, 18.588], [9.847, 8.754, 21.401], [6.348, 8.752, 21.397], [10.082, 8.672, 18.84], [9.848, 7.501, 22.986], [4.598, 6.35, 23.403], [9.902, 0.442, 18.343], [9.849, 3.504, 21.4], [8.244, 2.794, 18.79], [2.849, 7.496, 22.976], [2.848, 8.749, 21.392], [9.849, 2.248, 22.981], [6.35, 0.78, 21.59], [6.349, 2.246, 22.985], [2.609, 8.235, 19.215], [1.445, 2.011, 19.27], [8.099, 1.098, 23.407], [1.098, 10.163, 21.879], [2.848, 2.246, 22.986], [2.622, 7.3, 15.476], [4.649, 4.608, 19.758], [8.097, 8.793, 23.353], [2.709, 3.437, 19.309], [4.597, 8.791, 23.35], [8.1, 3.539, 23.355], [4.597, 4.908, 21.882], [6.349, 6.027, 21.591], [8.098, 4.915, 21.885], [7.834, 0.315, 19.757], [8.13, 10.082, 16.878], [8.065, 5.57, 19.753], [1.1, 8.791, 23.352], [4.599, 10.162, 21.879], [3.133, 4.251, 17.52], [4.5, 0.836, 17.466], [1.1, 6.35, 23.409], [2.661, 1.518, 16.807], [6.343, 3.501, 21.404], [9.599, 10.006, 14.615], [6.47, 1.585, 17.74], [3.33, 9.31, 15.467], [6.588, 6.506, 14.946], [4.503, 6.225, 15.786], [0.781, 7.218, 19.542], [1.055, 9.024, 17.536], [6.833, 8.74, 17.189], [8.281, 1.049, 18.379], [6.458, 8.646, 15.603], [1.679, 3.581, 15.75], [5.629, 9.631, 17.869], [6.224, 4.337, 17.743]]}, "run_times": ["melt and quench of 2 cells with the learned potential PET-MAD, 64 runs (156 atoms): 1,928 to 7,287 s each on 4 vCPUs (AMD EPYC, Intel Xeon).", "r²SCAN relaxation, 128 runs (156 atoms): 80 to 894 s each on 16 vCPUs (AMD EPYC, Intel Xeon).", "HSE06 single point, 4 runs (156 atoms): 507 to 569 s each on 16 vCPUs (AMD EPYC)."]}